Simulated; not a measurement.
{"formula": "Ge3N4", "space_group": "P31c", "property": "point defect", "of": {"defect": "Al on Ge's site", "site": ["Ge", "6c", 0.0859, 0.8326, 0.2963]}, "method": {"name": "HSE06 supercell at one k-point, with the atoms held where r²SCAN left them after a search in PBEsol, and corrected for its size", "program": "VASP 6.6.1, with our DFT code for the band gap and the permittivities, and pydefect 0.10.1 for the correction", "known_error": "Only two deep acceptors' levels were checked, which were 0.06 and 0.13 eV deeper than measured; it binds localised holes less deeply than our study in r²SCAN, by up to 2 eV in the widest gaps."}, "notes": ["Only the nearest neighbours are listed, so longer bonds may be left out.", "The remaining notes are on the crystal's structure and ground state.", "The gap in r²SCAN is typically 20 to 30% too narrow, by our tests."], "caution": "Some of these results are doubtful; see the notes after them.", "structure": {"cell": {"a": 8.215, "c": 5.94}, "sites": [["Ge", "6c", 0.0823, 0.5115, 0], ["Ge", "6c", 0.0859, 0.8326, 0.2963], ["N", "2a", 0, 0, 0.2972], ["N", "2b", "1/3", "2/3", 0.9391], ["N", "6c", 0.0032, 0.6835, 0.0428], ["N", "6c", 0.0447, 0.3884, 0.2722]], "relaxed_in": "r²SCAN", "starting_structure": "a calculated one from the Materials Project"}, "values": {"host_band_gap_eV": 3.8, "stable_charges": [0, -1], "further_charges_may_be_stable": true, "transition_levels": [{"charges": "0/-1", "above_valence_band_eV": 0.74, "below_conduction_band_eV": 3.06}]}, "ground_state": {"method": "r²SCAN", "program": "our DFT code", "energy_above_hull_meV_per_atom": 0, "magnetic_order": "none"}, "notes_on_the_results": {"notes": ["Charges from +1 to −1 were calculated, in a supercell of 84 atoms whose images lie 10.1 Å apart. There, at one mean-value k-point, away from Γ, VASP relaxed ten defect structures with PBEsol, and then, with r²SCAN, the best at each charge that the defect held. A relaxation stops, often at its first step in the second functional, once it is predicted to gain under 4 meV more in the first or 8 meV in the second, and that gain is counted. One that runs out of steps may have up to 50 meV left. The size correction (after Kumagai and Oba) uses a static permittivity of 9.1 to 9.2 by axis. Of two sites it is on the one that is lowest at a charge of −1, by 0.13 eV in PBEsol. Its other charges were started only there, and on another site its levels may differ.", "VASP then ran HSE06 on four of the defect's structures and on the perfect cell, with the atoms held. Those are the states that were stable in r²SCAN or might become so, and the hybrid hasn't tested any other charge. The valence-band top is the perfect cell's highest level, moved by r²SCAN's step from its k-point to the true top, and the gap of 3.8 eV is HSE06's by our DFT code.", "As the Fermi level rises through the gap, the defect's charge goes from 0 to −1. (0/−1) lies 0.74 eV above the valence-band top and 3.06 eV below the conduction-band bottom. No positive state was found to be stable in the gap (but no starting structure put a second hole into the first one's distortion).", "Counting from the valence-band top, the study from r²SCAN's energies, in the same gap, has (0/−1) at 0.92 eV. That study's energy at a charge of 0 isn't plain r²SCAN's, whose self-interaction tends to spread a carrier. The trapped hole's energy is taken from its orbital, as calculated in the same structure without that carrier.", "At a charge of −1, it has 4 N at 1.83 Å, where Ge had 4 N at 1.84 Å. At a charge of 0, with one unpaired electron and 54% of the atoms' spin on one N, it has 4 N at 1.81 to 1.89 Å, where Ge had 4 N at 1.84 Å.", "With self-interaction taken out, the study in r²SCAN traps a hole 0.92 eV from the valence-band top, at a charge of 0. Methods can differ by half an eV or more on such a carrier, even on one structure.", "HSE06 often makes so wide a gap too narrow, by a few tenths of an eV or, in the widest, by over 2 eV, so levels may lie further from one edge or both than is given, and one just inside the true gap may be missed."]}, "run_times": {"this_property": ["Our DFT code, r²SCAN single point (28 atoms, 36 k-points): 20 s on 4 vCPUs (AMD EPYC).", "Our DFT code, HSE06 single point with band energies (28 atoms, 36 k-points, bands at 1 k-point): 1.8 min on 16 vCPUs (AMD EPYC).", "Our DFT code, r²SCAN single point with band energies (28 atoms, 80 k-points, bands at 4 k-points): 23 s on 4 vCPUs (AMD EPYC).", "Our DFT code, r²SCAN DFPT Γ-point phonons, permittivity and Born charges with their ground state (28 atoms, 80 k-points, further k-points of its own for the field's response): 2.8 min on 16 vCPUs (AMD EPYC).", "pydefect, finite-size charge corrections, 16 runs: 2 to 5 s each on 4 vCPUs (AMD EPYC), summing to 48 s.", "Its runs, timed or not, include those on the perfect crystal, and the semilocal search for the defect's structures."]}}